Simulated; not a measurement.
{"formula": "Cs5PaF9", "space_group": "Cmc2_1", "property": "Bader charges", "method": {"name": "r²SCAN, with Bader's analysis of the density", "program": "our DFT code", "known_error": "In our tests on over 100 crystals, our DFT code's and VASP's mean charges of an element differed by 0.01 e in the median, and by about 0.3 e at most, in perchlorates, where our DFT code's match a calculation with all the electrons."}, "notes": ["Sites are numbered by element in the order of the structure's list, and are given only where an element's atoms differ by 0.05 e or more.", "A Bader charge is not an oxidation state: in a salt it's usually smaller, and in an alloy it also counts how the atoms share the space.", "Our own script averages the atoms' charges, and gives any maximum of the density on a bond between two like atoms of a non-metal or metalloid to those atoms.", "The values leave out spin–orbit coupling.", "The remaining notes are on the crystal's structure and ground state.", "Few compounds of Pa have been made, so a missing competing phase is likelier than usual.", "A partly filled 5f shell has several states in r²SCAN, and a calculation can end in one that is up to 0.1 eV per atom above the lowest, with another gap and another ranking of the magnetic orders.", "r²SCAN puts the filled 5f levels of protactinium too high and the empty ones too low, so the real gap may be much wider than r²SCAN's, as it was by 1.5 to 2 eV in our tests of three dioxides.", "With spin–orbit coupling a gap in r²SCAN is usually too narrow, so it needn't be nearer the real one than the gap without.", "r²SCAN can choose the wrong magnetic order, or give one to a crystal that really has none."], "caution": "The crystal's structure or ground state is in some doubt; see the notes after the results.", "structure": {"cell": {"a": 8.606, "b": 13.966, "c": 11.484}, "sites": [["Cs", "4a", 0, 0.0775, 0], ["Cs", "8b", 0.2423, 0.3939, 0.19], ["Cs", "8b", 0.2494, 0.3617, 0.8424], ["Pa", "4a", 0, 0.3352, 0.5341], ["F", "4a", 0, 0.0171, 0.2528], ["F", "4a", 0, 0.1633, 0.5143], ["F", "4a", 0, 0.2574, 0.7205], ["F", "4a", 0, 0.2968, 0.3412], ["F", "4a", 0, 0.4468, 0.678], ["F", "8b", 0.1642, 0.4536, 0.4595], ["F", "8b", 0.2475, 0.2129, 0.0593]], "relaxed_in": "r²SCAN", "starting_structure": "a guess, made by putting other elements into another crystal's structure, and relaxing or resizing it with learned potentials"}, "values": {"mean_charges_e": {"Cs": 0.91, "Pa": 2.92, "F": -0.83}, "charges_of_unlike_sites_e": {"F1": -0.88, "F2": -0.84, "F3": -0.84, "F4": -0.81, "F5": -0.81, "F6": -0.83, "F7": -0.82}, "mean_basin_volumes_Å3": {"Cs": 34.6, "Pa": 16.2, "F": 16.3}}, "ground_state": {"method": "r²SCAN", "program": "our DFT code", "energy_above_hull_meV_per_atom": 0, "magnetic_order": "ferromagnetic", "kind_of_order_is_decided_in_this_method": false}, "notes_on_the_results": {"notes": ["The basins leave out 3% of the cell, where the density is under 0.001 electrons per bohr³.", "The remaining notes are on the crystal's structure and ground state.", "The ground state's moments on protactinium are the spins alone, without the orbital moments that spin–orbit coupling brings. The real moments on protactinium, and their order, may be quite different, or they may vanish.", "The magnetic order is undecided, since the lowest states are too close to rank with confidence. The spins lie 7.4 Å or more apart and hardly couple, so they would be paramagnetic at all but the lowest temperatures."]}, "run_times": {"this_property": ["Our DFT code, r²SCAN single point with Bader charges (30 atoms, 60 k-points, spin-polarised): 2.5 min on 16 vCPUs (Intel Xeon)."]}}